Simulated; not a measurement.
{"formula": "LaPdGe2", "space_group": "Cmcm", "property": "Bader charges", "method": {"name": "r²SCAN, with Bader's analysis of the density", "program": "our DFT code", "known_error": "In our tests on over 100 crystals, our DFT code's and VASP's mean charges of an element differed by 0.01 e in the median, and by about 0.3 e at most, in perchlorates, where our DFT code's match a calculation with all the electrons."}, "notes": ["Sites are numbered by element in the order of the structure's list, and are given only where an element's atoms differ by 0.05 e or more.", "A Bader charge is not an oxidation state: in a salt it's usually smaller, and in an alloy it also counts how the atoms share the space.", "Our own script averages the atoms' charges, and gives any maximum of the density on a bond between two like atoms of a non-metal or metalloid to those atoms.", "Electrons between the atoms, as in an electride, count as an atom's unless the density has a maximum there."], "caution": "The crystal's structure or ground state is in some doubt; see the notes after the results.", "structure": {"cell": {"a": 4.399, "b": 17.436, "c": 4.419}, "sites": [["La", "4c", 0, 0.1081, 0.25], ["Pd", "4c", 0, 0.3221, 0.25], ["Ge", "4c", 0, 0.4637, 0.25], ["Ge", "4c", 0, 0.7492, 0.25]], "relaxed_in": "r²SCAN", "starting_structure": "a calculated one from the Open Quantum Materials Database"}, "values": {"mean_charges_e": {"La": 1.57, "Pd": -0.83, "Ge": -0.37}, "charges_of_unlike_sites_e": {"Ge1": -0.68, "Ge2": -0.05}, "mean_basin_volumes_Å3": {"La": 22.5, "Pd": 20.3, "Ge": 21.0}}, "ground_state": {"method": "r²SCAN", "program": "our DFT code", "energy_above_hull_meV_per_atom": 0, "magnetic_order": "none"}, "notes_on_the_results": {"notes": ["The remaining notes are on the crystal's structure and ground state.", "Learned potentials relaxed some other structures of this formula and put them higher, and DFT didn't calculate them, so one may still be lower."]}, "run_times": {"this_property": ["Our DFT code, r²SCAN single point with Bader charges (8 atoms, 540 k-points): 16 s on 4 vCPUs (AMD EPYC)."]}}